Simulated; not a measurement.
{"formula": "K5LiAs2", "space_group": "P6_3/mmc", "property": "band gap", "method": {"name": "HSE06, without phonons or spin–orbit coupling, but for the values that name the coupling", "program": "dft", "known_error": "In our tests on 27 semiconductors to which it gave under 1 eV, HSE06 missed the measured gap by 0.2 eV on average."}, "structure": {"cell": {"a": 5.742, "c": 19.141}, "sites": [["K", "2c", "1/3", "2/3", 0.25], ["K", "4e", 0, 0, 0.1326], ["K", "4f", "1/3", "2/3", 0.0511], ["Li", "2d", "1/3", "2/3", 0.75], ["As", "4f", "1/3", "2/3", 0.624]], "relaxed_in": "r²SCAN+rVV10", "starting_structure": "a calculated one from the Alexandria database"}, "values": {"band_gap_eV": 0.84, "gap_type": "indirect", "valence_top_at": "M", "conduction_bottom_at": "Γ", "least_direct_gap_eV": 0.91, "least_direct_gap_at": "Γ", "band_gap_with_spin_orbit_eV": 0.83}, "ground_state": {"method": "r²SCAN+rVV10", "program": "dft", "energy_above_hull_meV_per_atom": 10, "band_gap_eV": 0.62, "magnetic_order": "none"}, "notes_on_the_results": {"notes": ["The gap with spin–orbit coupling is HSE06's, less the 0.01 eV that the coupling takes from the gap in r²SCAN on this structure."]}, "run_times": {"this_property": ["HSE06 single point with band energies (16 atoms, 50 k-points, bands at 4 k-points): 53 s on 32 vCPUs (Intel Xeon).", "r²SCAN single point, 2 runs (16 atoms): 17 s (32 k-points) and 23 s (98 k-points) on 4 vCPUs (Intel Xeon).", "r²SCAN single point with band energies (16 atoms, 72 k-points, bands at 47 k-points): 16 s on 16 vCPUs (Intel Xeon).", "r²SCAN single point with band energies (16 atoms, 72 k-points, bands at 8 k-points): 16 s on 4 vCPUs (AMD EPYC).", "r²SCAN+SOC single point with band energies (16 atoms, 50 k-points, with a search for the band edges over many further k-points): 16 s on 16 vCPUs (Intel Xeon).", "Together these used 41 vCPU-minutes.", "Of these, the runs added for a study of the band edges with spin–orbit coupling (methods run: r²SCAN, r²SCAN+SOC) used 12 vCPU-minutes.", "A calculation may also rest on runs that weren't added for it."]}}